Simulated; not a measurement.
{"formula": "Fe3VSe4", "space_group": "P-4", "property": "refractive index and optical absorption", "method": {"name": "r²SCAN by independent particles, moved to HSE06's gap, without excitons, local fields, phonons or spin–orbit coupling", "program": "dft", "known_error": "We have no test on magnets, and in our tests on 54 other crystals with direct gaps over 1.2 eV, it missed the refractive index measured below the gap by 3% on average."}, "notes": ["In a magnet one shift for all transitions is crude, and those within an ion's own shell, which colour many such crystals, are missing.", "HSE06 can open a false gap in a magnetic chalcogenide, pnictide or intermetallic compound of V, Cr, Fe, Co or Ni that is really a metal, or make a real gap far too wide: in one of our tests three times the measured one.", "The onsets share the error of HSE06's gap. In our tests on 44 magnetic insulators of 3d metals, HSE06 missed the measured gap, mostly an edge of absorption, by 0.7 eV on average, and was usually too wide.", "The remaining notes are on the crystal's structure and ground state.", "r²SCAN's large moments can open a gap in a chalcogenide or pnictide of Fe, Co or Ni that is really a metal, as FeSe is, though a real gap may also be over twice as wide.", "r²SCAN can choose the wrong magnetic order, or give one to a crystal that really has none.", "r²SCAN puts the magnetic metals Cr, Fe and Co too low in energy beside many of their compounds, so this crystal's energy above the hull may be too high."], "caution": "The crystal's structure or ground state is in some doubt; see the notes after the results.", "structure": {"cell": {"a": 5.622, "c": 5.529}, "sites": [["Fe", "1a", 0, 0, 0], ["Fe", "2g", 0, 0.5, 0.4799], ["V", "1b", 0, 0, 0.5], ["Se", "4h", 0.2412, 0.2599, 0.7491]], "relaxed_in": "r²SCAN", "starting_structure": "a calculated one from the Alexandria database"}, "values": {"refractive_index_at_long_wavelengths": 3.08, "electronic_permittivity": 9.47, "refractive_index_at_589_nm": 4.15, "refractive_index_at_589_nm_by_polarisation": {"across c": 4.03, "along c": 4.38}, "birefringence_at_long_wavelengths": 0.004, "birefringence_at_589_nm": 0.357, "abbe_number": null, "onset_of_direct_absorption_at_1_per_μm_eV": 1.68, "onset_above_band_gap_eV": 0.06, "onset_of_direct_absorption_at_10_per_μm_eV": 2.0, "direct_absorption_at_589_nm_per_μm": 14, "efficiency_of_an_ideal_solar_cell_0.5_μm_thick_by_direct_absorption_percent": 27.8}, "ground_state": {"method": "r²SCAN", "program": "dft", "energy_above_hull_meV_per_atom": 70, "magnetic_order": "antiferromagnetic"}, "notes_on_the_results": {"notes": ["Every transition is moved up by 0.81 eV, which makes the least direct gap 1.68 eV, as in HSE06. The band gap in HSE06 is 1.62 eV, and without phonons nothing is absorbed between the two.", "The transition across r²SCAN's least direct gap is weak: its Kane energy 2|p|²/m is 0.02 eV, as a mean over polarisations (0.00 across c and 0.05 along c). The first transition at that point whose mean Kane energy is 1 eV or more lies 2.77 eV higher.", "The polarisations' onsets lie close together: their spread, from where one reaches 1 per μm to where all do, is 0.02 eV.", "Up to 9 eV, the mean ε₂, smoothed by 0.1 eV, has peaks of 11 at 2.4 eV, 11 at 3.0 eV, 8.4 at 4.2 eV and 5.2 at 7.0 eV.", "Light of 589 nm lies above the direct gap, so the index there is the real part of a complex one, which we haven't tested and which can change fast with the wavelength. The mean index doesn't rise from 656 nm to 486, where it is 3.88 and 3.09, so it has no Abbe number.", "Sunlight (AM1.5G) offers 24.8 mA/cm² above the band gap of 1.62 eV, of which a film 500 nm thick on a mirror, with no reflection at its front, absorbs 22.9 by direct transitions. With only the radiative loss of a perfect absorber with that gap, a film's efficiency would be 27.8%.", "The remaining notes are on the crystal's structure and ground state.", "The crystal's relaxation began in space group P-43m with 8 atoms in the primitive cell, and didn't keep that symmetry.", "Against the structure on which the magnetic orders were first compared, the lowest one's relaxation strains the crystal by up to 1.7% and shifts atoms by up to 0.11 Å."]}, "run_times": {"this_property": ["HSE06 single point with band energies (16 atoms, 18 k-points, bands at 5 k-points, spin-polarised): 80 s on 16 vCPUs (AMD EPYC).", "r²SCAN single point with independent-particle optics (16 atoms, 128 k-points, 231 bands, k·p interpolation between the k-points, spin-polarised): 1.9 min on 16 vCPUs (AMD EPYC).", "r²SCAN single point with independent-particle optics (16 atoms, 128 k-points, 1 k-point for the optics, 64 empty bands, spin-polarised): 2.1 min on 16 vCPUs (AMD EPYC).", "Together these used 85 vCPU-minutes."]}}